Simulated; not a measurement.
{"formula": "Yb3Cu2O4Br2", "space_group": "I4/mmm", "property": "orbital make-up of the electronic states", "method": {"name": "r²SCAN+rVV10, with Löwdin's projections of the states", "program": "our DFT code", "known_error": "In our tests on 61 crystals, our DFT code and VASP agreed within 0.05 eV on a centre and 1 point on a share nine times in ten, but another choice of orbitals often changes a share by 10 to 60% of itself, and typically moves a centre by 0.1 eV, or by 0.3 for an early metal's d and 0.7 for a metal's p."}, "notes": ["Our DFT code projects the states on free atoms' orbitals, made orthogonal by Löwdin's method, and our own script averages over energy, so counts and shares are approximate.", "A shell's centre is the mean energy of the middle 80% of its filled states, over all its element's atoms, and its marks are the means around their 10% and 90% points. Its count includes its share of the bonds, so a formally empty shell has one too.", "What a shell has below the lowest energy that is counted, as in the 2s bands of N, O and F, is left out, so its count can be short.", "Energies are from the Fermi level, and states are counted down to −12 eV. A shell may have gaps between its marks, so its centre is a mean and needn't be a level. Weight in a distant band can pull a mark far out, and the centre too.", "Densities of states are of both spins, and are converged to about 5%, except beside narrow peaks and in dips. Those at the Fermi level are averaged over about 0.1 eV, so beside a steep edge they take in its tail.", "The rest of the states lies in shells that aren't named, such as most elements' outer s, or in no orbital, as between the atoms. Most metals' empty p shells aren't projected on, so their neighbours' counts and shares take in part of that weight.", "The d shell of Yb is wide enough to take in part of the neighbours' states, so its weight in the filled states and at the Fermi level can be too high.", "These states are calculated without spin–orbit coupling, which would split Br 4p and Yb 4f.", "The remaining notes are on the crystal's structure and ground state.", "r²SCAN+rVV10 can give a metal moments that are too large, or that the real one lacks, and can choose the wrong order."], "caution": "The crystal's structure or ground state is in some doubt; see the notes after the results.", "values": {"filled_shells": {"Yb 5d": {"electrons_per_atom": 1.1, "centre_eV": -5.43, "lower_mark_eV": -7.3, "upper_mark_eV": -2.7}, "Yb 4f": {"electrons_per_atom": 13.7, "centre_eV": -0.71, "lower_mark_eV": -1.1, "upper_mark_eV": -0.3}, "Cu 3d": {"electrons_per_atom": 9.4, "centre_eV": -3.01, "lower_mark_eV": -5.9, "upper_mark_eV": -1.6}, "O 2p": {"electrons_per_atom": 5.0, "centre_eV": -5.35, "lower_mark_eV": -7.2, "upper_mark_eV": -2.5}, "Br 4p": {"electrons_per_atom": 5.3, "centre_eV": -4.94, "lower_mark_eV": -6.3, "upper_mark_eV": -3.7}}, "states_at_the_fermi_level_per_eV_per_atom": 1.25, "mean_states_per_eV_per_atom_in_ranges_from_the_fermi_level": {"−1.5 to 0 eV": 2.62, "−0.3 to 0 eV": 0.82, "0 to 0.3 eV": 0.37, "0 to 1.5 eV": 0.16}, "shares_at_the_fermi_level_percent": {"Yb 4f": 90, "Cu 3d": 4, "O 2p": 4, "Yb 5d": 1, "the rest": 1}, "states_at_the_fermi_level_per_eV_per_atom_of_its_element": {"Yb 5d": 0.034, "Yb 4f": 4.13, "Cu 3d": 0.29, "O 2p": 0.13, "Br 4p": 0.015}}, "structure": {"cell": {"a": 3.878, "c": 22.774}, "sites": [["Yb", "2a", 0, 0, 0], ["Yb", "4e", 0, 0, 0.1334], ["Cu", "4e", 0, 0, 0.4386], ["O", "8g", 0, 0.5, 0.0687], ["Br", "4e", 0, 0, 0.3048]], "relaxed_in": "r²SCAN+rVV10", "starting_structure": "a calculated one from the Alexandria database"}, "ground_state": {"method": "r²SCAN+rVV10", "program": "our DFT code", "energy_above_hull_meV_per_atom": 251, "magnetic_order": "ferromagnetic", "kind_of_order_is_decided_in_this_method": false}, "notes_on_the_results": {"notes": ["Within 1.5 eV of the Fermi level the density of states, per eV and atom and averaged over about 0.1 eV, is highest (8.89) at −0.65 eV. It stays above half of that from −0.78 to −0.53 eV. Within 1.5 eV of the Fermi level it is lowest (0.078) at +0.70 eV.", "The remaining notes are on the crystal's structure and ground state.", "r²SCAN binds trivalent Yb too weakly, by about 0.6 eV for each Yb atom beyond its usual error, and divalent YbCl₂ by 0.4, in our tests against measurement. It also puts Yb's filled 4f levels too high, which narrows the gap of a compound of divalent Yb or closes it. r²SCAN binds monovalent Cu in oxides too weakly against divalent Cu and the metal, by about 0.1 eV for each Cu atom in our test against measurement. So it makes Cu₂O unstable against CuO and Cu, though the real one is stable. r²SCAN binds monovalent Cu in halides too weakly against divalent Cu and the metal, by 0.3 to 0.5 eV for each Cu atom in our tests against measurement. So it makes the real CuCl, CuBr and CuI unstable, and halides with less Cu too stable.", "The magnetic order is undecided, since the lowest states are too close to rank with confidence.", "With an open 4f shell on Yb, the crystal may really have a gap: in our tests r²SCAN left none in NaYbS₂, to which HSE06 gave 2.2 eV."]}, "run_times": {"this_property": ["Our DFT code, r²SCAN+rVV10 single point with density of states (11 atoms, 9×9×9 k-mesh, 17×17×17 k-mesh for the density of states, spin-polarised): 3.2 min on 16 vCPUs (Intel Xeon).", "Our DFT code, r²SCAN+rVV10 single point with density of states (11 atoms, 14×14×14 k-mesh, 17×17×17 k-mesh for the density of states, spin-polarised): 5.0 min on 32 vCPUs (AMD EPYC).", "Our DFT code, r²SCAN+rVV10 single point with density of states, with its SCF unconverged (11 atoms, 14×14×14 k-mesh, 17×17×17 k-mesh for the density of states, spin-polarised): 2.7 min on 16 vCPUs (AMD EPYC).", "Together these used 4.2 vCPU-hours."]}}